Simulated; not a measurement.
{"formula": "PdAu2Ge4", "space_group": "P2/m", "property": "orbital make-up of the electronic states", "method": {"name": "r²SCAN, with Löwdin's projections of the states", "program": "our DFT code", "known_error": "In our tests on 61 crystals, our DFT code and VASP agreed within 0.05 eV on a centre and 1 point on a share nine times in ten, but another choice of orbitals often changes a share by 10 to 60% of itself, and typically moves a centre by 0.1 eV, or by 0.3 for an early metal's d and 0.7 for a metal's p."}, "notes": ["Our DFT code projects the states on free atoms' orbitals, made orthogonal by Löwdin's method, and our own script averages over energy, so counts and shares are approximate.", "A shell's centre is the mean energy of the middle 80% of its filled states, over all its element's atoms, and its marks are the means around their 10% and 90% points. Its count includes its share of the bonds, so a formally empty shell has one too.", "Energies are from the Fermi level, and states are counted down to −12 eV, or −17 for Ge 4s and Ge 4p. A shell may have gaps between its marks, so its centre is a mean and needn't be a level. Weight in a distant band can pull a mark far out, and the centre too.", "Densities of states are of both spins, and are converged to about 5%, except beside narrow peaks and in dips. Those at the Fermi level are averaged over about 0.1 eV, so beside a steep edge they take in its tail.", "The rest of the states lies in shells that aren't named, such as most elements' outer s, or in no orbital, as between the atoms. Most metals' empty p shells aren't projected on, so their neighbours' counts and shares take in part of that weight.", "These states are calculated without spin–orbit coupling, which would split Au 5d."], "structure": {"cell": {"a": 4.747, "b": 4.156, "c": 7.321, "beta": 106.75}, "sites": [["Pd", "1a", 0, 0, 0], ["Au", "2n", 0.294, 0.5, 0.6053], ["Ge", "2m", 0.4296, 0, 0.8173], ["Ge", "2n", 0.1275, 0.5, 0.2225]], "relaxed_in": "r²SCAN", "starting_structure": "a calculated one from the Alexandria database"}, "values": {"filled_shells": {"Pd 4d": {"electrons_per_atom": 9.2, "centre_eV": -3.81, "lower_mark_eV": -5.7, "upper_mark_eV": -2.2}, "Au 5d": {"electrons_per_atom": 9.6, "centre_eV": -5.14, "lower_mark_eV": -6.8, "upper_mark_eV": -3.2}, "Ge 4s": {"electrons_per_atom": 1.6, "centre_eV": -8.22, "lower_mark_eV": -11.1, "upper_mark_eV": -1.8}, "Ge 4p": {"electrons_per_atom": 2.6, "centre_eV": -3.68, "lower_mark_eV": -8.0, "upper_mark_eV": -0.6}}, "states_at_the_fermi_level_per_eV_per_atom": 0.35, "mean_states_per_eV_per_atom_in_ranges_from_the_fermi_level": {"−1.5 to 0 eV": 0.42, "−0.3 to 0 eV": 0.34, "0 to 0.3 eV": 0.31, "0 to 1.5 eV": 0.32}, "shares_at_the_fermi_level_percent": {"Ge 4p": 65, "Ge 4s": 10, "Au 5d": 8, "Pd 4d": 7, "the rest": 10}, "states_at_the_fermi_level_per_eV_per_atom_of_its_element": {"Pd 4d": 0.16, "Au 5d": 0.1, "Ge 4s": 0.063, "Ge 4p": 0.39}}, "ground_state": {"method": "r²SCAN", "program": "our DFT code", "energy_above_hull_meV_per_atom": 128, "magnetic_order": "none"}, "notes_on_the_results": {"notes": ["Within 1.5 eV of the Fermi level the density of states, per eV and atom and averaged over about 0.1 eV, is highest (0.50) at −1.35 eV. Within 1.5 eV of the Fermi level it is lowest (0.26) at +0.35 eV."]}, "run_times": {"this_property": ["Our DFT code, r²SCAN single point with density of states (7 atoms, 360 k-points, 2,400-point k-mesh for the density of states): 28 s on 16 vCPUs (AMD EPYC)."]}}